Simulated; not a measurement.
{"formula": "BaScCo4P4", "space_group": "P4/mmm", "property": "electric field gradients and quadrupole couplings", "method": {"name": "r²SCAN", "program": "dft", "known_error": "In our tests on 74 crystals, none a known magnet or with a U, 83 quadrupole couplings lay typically 10% from the measured ones, but small ones can be far off, and in four salts with nearly degenerate d orbitals Fe's Mössbauer splittings were mostly 1.6 to 3 times too large."}, "notes": ["The gradients are for atoms at rest. Vzz is the tensor's principal value of largest size. A coupling is the size of eQVzz/h, for the isotope's tabulated quadrupole moment Q (Stone, IAEA, INDC(NDS)-0833, 2021). A site's number counts its element's sites in the structure's order.", "The gradients are those of the magnetic state, whose order, uneven filling of the orbitals or slight distortion can give a site a gradient or an asymmetry that the structure's symmetry forbids. Where it makes a site's atoms differ, the largest is given. An NQR line leaves out the hyperfine field of that order, which would split it.", "The remaining notes are on the crystal's structure and ground state.", "r²SCAN puts the magnetic metals Cr, Fe and Co too low in energy beside many of their compounds, so one that has been made can seem unstable, most of all where that element is among its competing phases.", "r²SCAN can give a metal moments that are too large, or that the real one lacks, and can choose the wrong order."], "caution": "Some of these results are doubtful; see the notes after them.", "structure": {"cell": {"a": 3.761, "c": 10.761}, "sites": [["Ba", "1a", 0, 0, 0], ["Sc", "1d", 0.5, 0.5, 0.5], ["Co", "4i", 0, 0.5, 0.2914], ["P", "2g", 0, 0, 0.3935], ["P", "2h", 0.5, 0.5, 0.1835]], "relaxed_in": "r²SCAN", "starting_structure": "a calculated one, made by putting other elements into a structure from the Materials Project or the Crystallography Open Database and relaxing it with the learned potential PET-OMat"}, "values": {"sites": {"Ba": {"Vzz_1e21_V_per_m2": -10.8, "asymmetry": 0.0, "isotope": "137Ba", "quadrupole_coupling_size_MHz": 61.6, "highest_NQR_line_MHz": 30.8}, "Sc": {"Vzz_1e21_V_per_m2": -1.23, "asymmetry": 0.0, "Vzz_axis": "along c", "isotope": "45Sc", "quadrupole_coupling_size_MHz": 6.55, "highest_NQR_line_MHz": 1.4}, "Co": {"Vzz_1e21_V_per_m2": -1.6, "asymmetry": 0.77, "isotope": "59Co", "quadrupole_coupling_size_MHz": 16.2, "highest_NQR_line_MHz": 3.26}, "P1": {"Vzz_1e21_V_per_m2": 4.54, "asymmetry": 0.0}, "P2": {"Vzz_1e21_V_per_m2": -0.07, "asymmetry": 0.0}}}, "ground_state": {"method": "r²SCAN", "program": "dft", "energy_above_hull_meV_per_atom": 22, "magnetic_order": "ferromagnetic", "kind_of_order_is_decided_in_this_method": false}, "notes_on_the_results": {"notes": ["At Ba, Co, P1 and P2, a coarser mesh of k-points may change the gradient by up to a quarter, or by 0.04 × 10²¹ V/m² where it is small.", "The remaining notes are on the crystal's structure and ground state.", "The magnetic order is undecided, since the lowest states are too close to rank with confidence."]}, "run_times": {"this_property": ["r²SCAN single point with electric field gradients, 2 runs (10 atoms, spin-polarised): 59 s (1,152 k-points) and 86 s (2,560 k-points) on 16 vCPUs (AMD EPYC)."]}}